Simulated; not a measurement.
{"formula": "YMg4Zn", "space_group": "Pmma", "property": "relaxed structure and formation energy", "method": {"name": "r²SCAN", "program": "dft", "known_error": "On alloys and other crystals with few anions or none in our tests, it missed measured formation enthalpies by 0.05 eV per atom and volumes by 1.5% on average. Its competing phases and elements may have used any of our builds. Put on one zero, their energies agreed within 0.13 meV per atom in nine of ten, but about one magnetic run in fifty ended in another state."}, "notes": ["A learned potential took the relaxation's first steps, and DFT finished it. No distortion of lower symmetry was looked for, except any that an order of spins or orbitals brings, so the crystal may be unstable against one.", "The hull is built from a list of measured and predicted phases of these elements, in the same method. Most of those were relaxed by a learned potential and then loosely by DFT, which in a few left the potential's cell as it was.", "In our tests the cohesive energies of 22 transition metals missed by 0.4 eV per atom on average, and a compound carries its elements' errors in proportion.", "The states at the Fermi level are averaged over about 0.1 eV.", "A label such as Mg1 counts that element's sites, in the structure's order.", "The formation energy is relative to hcp Y (ferromagnetic in r²SCAN, unlike the real metal; the moments lower that metal by about 40 meV per Y atom), hcp Mg and hcp Zn."], "values": {"formation_energy_eV_per_atom": -0.116, "energy_above_hull_meV_per_atom": 50, "cohesive_energy_eV_per_atom": 2.19, "band_gap_eV": 0.0, "states_at_fermi_level_per_eV_per_atom": 0.4, "unenhanced_sommerfeld_coefficient_mJ_per_K2_per_mol_of_atoms": 0.95, "density_g_per_cm3": 3.06, "volume_Å3_per_atom": 22.74, "magnetic_order": "none", "dimensions_of_bonding": 3, "is_polar": false, "nearest_neighbours_Å": {"Mg–Zn": 2.66, "Y–Zn": 2.96, "Mg–Mg": 3.03}, "neighbours": {"Y": "1 Zn at 2.96 Å and 12 Mg at 3.36 to 3.57 Å", "Mg1": "2 Zn at 2.66 Å (180° apart), 8 Mg (4 at 3.03 and 4 at 3.26 Å) and 2 Y at 3.57 Å", "Mg2": "8 Mg (4 at 3.03, 2 at 3.15 and 2 at 3.20 Å), 2 Zn at 3.04 Å and 2 Y at 3.36 Å [distorted cuboctahedron]", "Mg3": "2 Zn at 2.77 Å (105° apart), 6 Mg at 3.05 to 3.26 Å and 4 Y (2 at 3.40 and 2 at 3.55 Å)", "Zn": "8 Mg (2 at 2.66, 4 at 2.77 and 2 at 3.04 Å) and 1 Y at 2.96 Å"}, "lowest_mixture_of_other_formulas": [{"formula": "Y5Mg16Zn5", "space_group": "Cmcm", "share_of_atoms": 0.867, "formation_energy_eV_per_atom": -0.191, "structure_is_by_analogy": true}, {"formula": "Mg", "share_of_atoms": 0.133}], "energy_above_that_mixture_meV_per_atom": 50}, "structure": {"cell": {"a": 8.154, "b": 4.404, "c": 7.599}, "sites": [["Y", "2e", 0.25, 0, 0.3856], ["Mg", "2a", 0, 0, 0], ["Mg", "2f", 0.25, 0.5, 0.0508], ["Mg", "4j", 0.0594, 0.5, 0.6905], ["Zn", "2e", 0.25, 0, 0.7747]], "relaxed_in": "r²SCAN", "before_relaxation": {"source": "a guess, made by putting other elements into a known structure and scaling its cell", "space_group": "Pmma", "cell": {"a": 8.276, "b": 4.365, "c": 7.693}, "sites": [["Y", "2e", 0.25, 0, 0.3836], ["Mg", "2a", 0, 0, 0], ["Mg", "2f", 0.25, 0.5, 0.0515], ["Mg", "4j", 0.06, 0.5, 0.6943], ["Zn", "2e", 0.25, 0, 0.785]]}}, "notes_on_the_results": {"notes": ["Another structure of this formula, one built by analogy in space group Cmmm, lies 49 meV per atom below the crystal. That structure has a formation energy of −0.166 eV per atom and 22.7 Å³ per atom, and is listed with 24 atoms in its primitive cell. On its own mesh of k-points, that structure's gap is zero in r²SCAN.", "No lower state came from starting with parallel or opposed spins."]}, "run_times": {"relaxation_and_ground_state": ["The learned potential PET-MAD, first guess at the structure, which DFT may not use (12 atoms): 10 s on 4 vCPUs (AMD EPYC).", "r²SCAN single point, 6 runs (12 atoms): from 13 s (128 k-points, light settings) to 47 s (128 k-points, spin-polarised, light settings) on 4 vCPUs (Intel Xeon), summing to 2.7 min.", "r²SCAN single point, 5 runs: from 9 s (12 atoms, 320 k-points) to 23 s (24 atoms, 64 k-points, spin-polarised, light settings) on 16 vCPUs (Intel Xeon), summing to 83 s.", "r²SCAN relaxation (12 atoms, 160 k-points, 7 steps): 7 s on 16 vCPUs (AMD EPYC).", "r²SCAN single point with band energies (12 atoms, 168 k-points, bands at 170 k-points): 8 s on 16 vCPUs (AMD EPYC).", "Together these used 38 vCPU-minutes."]}}